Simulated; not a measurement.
{"film": "amorphous In–Ga oxide (In:Ga = 3:1)", "defect": "an oxygen vacancy", "method": "Plane-wave PAW DFT in VASP 6.6.1, with the potentials In_d, Ga_d_GW, Zn, O and H, at 450 eV, in a periodic amorphous cell of about 72 metal atoms, made self-consistent at the one k-point (¼, ¼, ¼). Each run begins with a rough one in PBEsol, which in a charged cell gives a BRMIX warning, as it starts from neutral atoms. Every run is a single point at a structure that r²SCAN relaxed in our DFT code, in a cell that a learned potential had quenched. A defect's structure is a minimum from a search about one site. It needn't be the lowest there, nor its charge the stable one. The cell has one defect for about 100 O, and a uniform background cancels any charge. Its O are matched to the perfect film's by the least movement, which also names any vacant site, and a distance from the defect is from the nearest of that site and its H. r²SCAN and LAK are meta-GGAs, and HSE06 is a screened hybrid. A hyperfine coupling, as ESR or ENDOR sees it, is between the cell's one unpaired electron and a nucleus, with the atoms at rest, scalar relativity and no spin–orbit coupling. It has an isotropic (Fermi contact) part and a dipolar one, and its principal values include both. The core's polarisation is included for O, and left out for the metals. The nuclear g-factors are 5.586 for ¹H, −0.758 for ¹⁷O, 1.231 for ¹¹⁵In, 1.344 for ⁶⁹Ga and 0.350 for ⁶⁷Zn, from PySCF's table. An atom's spin is that within its own sphere, so the atoms' spins add up to less than one, and H's small sphere holds only about 37% of a neutral H atom's. The spread is the share of the atoms over which the spin lies, by the participation ratio of their spins' sizes. The pattern's standard deviation is that in field of all the ESR lines together, resolved splittings included, from the couplings of all the cell's In, Ga and H, taken as those isotopes, over all directions, at a g of 2 and in a much greater field. It isn't one line's width, and where one nucleus gives most of it, ESR may see separate lines. In, Ga and Zn count as bonded to O within 2.65, 2.35 and 2.5 Å, and to H within 2.45, 2.2 and 2.25, and H to O within 1.3.", "film's_making": "The film is modelled by 8 cubic, periodic and stoichiometric cells of 180 atoms, with no surface and no hydrogen of their own. A learned potential cooled each from a melt, at 10 K/ps from 1,900 to 700 K, at no pressure. r²SCAN relaxed the cells to zero pressure, though a cube keeps a shear stress of about 1 GPa, and aged them: it put a vacancy (neutral, and +2) or a proton at each O, or a hydride beside each metal atom, relaxed, undid that and relaxed again, and kept any form that was over 0.04 eV lower with no O–O or metal–metal bond. A wider search can still find lower ones. A sputtered or ALD film isn't made so, and its structure may differ.", "known_errors": "Such a form is almost never the stable one, and many sites have none. Of about 2,100, 99% lay over the mean of the two neighbouring charges in HSE06, and a neutral H atom by 1.7 to 3.2 eV. In eight small radicals in r²SCAN, each element's largest principal values were on average within 3% of those of PySCF with all electrons. In another, whose spin lies in a p orbital of O, r²SCAN's isotropic part there was 50% too large, and HSE06's 4%. At a Zn with spin in its d shell, the core's term that is left out can exceed the isotropic coupling. In six defects' cells in r²SCAN, four k-points moved the largest isotropic coupling by at most 3%, though in three the gap closed, so a larger cell, which wasn't tried, might not hold the electron so. LAK's and HSE06's values are at r²SCAN's structure, and would differ at their own. No second code has repeated a film.", "lab_check": "Against the largest principal values at ten nuclei, of interstitial Zn in ZnSe, H in CaF₂, muonium in MgO and the radicals ZnH, GaO and InO, HSE06's median miss was 5%, with eight within 30%, which passes our bars of 15% and three quarters. r²SCAN's was 5%, and LAK's 6%. But the only Ga and In among them, in GaO and InO, were 46 and 68% too small in HSE06, 30 and 44% in r²SCAN, and 10 and 12% in LAK. We found no measured coupling of a vacancy, or in a film.", "series": "Hyperfine couplings: oxygen vacancies in amorphous In–Ga oxide (In:Ga = 3:1)", "cell": {"name": "cell 3, site 142, from a later search", "atoms_with_no_defect": "In54 Ga18 O108", "side_Å": 13.35, "film's_density_g/cm³": 6.51}, "charge": "+1", "metals_about_the_vacant_site_in_the_perfect_film": "InGa2", "atoms_within_4_Å_of_the_defect_or_described_below,_by_their_numbers_in_this_cell,_xyz_in_Å": "the vacant site: 0.00 0.00 0.00; Ga 70: -0.53 0.97 1.32; Ga 56: 2.00 0.79 -0.13; O 168: 1.26 0.67 1.63; In 19: -1.70 0.39 -1.36; O 80: -0.16 1.57 -2.27; O 178: 2.17 0.03 -1.87; O 98: -0.76 -1.35 -2.41; O 150: -1.43 0.02 2.61; O 110: -2.81 -1.00 -0.27; O 169: 1.67 2.54 -0.46; In 49: -2.21 -1.79 1.51; Ga 63: -0.10 -2.88 -1.49; O 92: -0.84 2.75 1.60; In 52: 0.73 -0.17 -3.33; O 137: -2.85 1.85 -0.33; O 148: -1.26 -3.20 -0.13; O 104: 1.62 -2.91 -0.97; O 139: 3.51 -0.17 0.33; In 13: 3.30 -1.70 -1.30; Ga 61: 0.74 3.33 -2.01; In 46: 2.03 0.54 3.76; In 32: -4.62 1.37 -1.26", "electrons": "one more than O²⁻, OH⁻, H⁻ and H₂ need", "spin's_spread": {"r²SCAN": 0.045, "LAK": 0.043, "HSE06": 0.04}, "atom_with_the_most_spin_in_its_sphere": {"r²SCAN": "Ga 70", "LAK": "Ga 70", "HSE06": "Ga 70"}, "nuclei,_which_are_any_H_and_the_atoms_with_the_most_spin_or_contact_density": [{"nucleus": "⁶⁹Ga of atom 70", "neighbours": "O at 1.83, 1.84 and 1.84 Å; nearest metal Ga at 2.92 Å", "from_the_defect_Å": 1.72, "in_the_perfect_film": "O at 1.82, 1.82, 1.83 and 1.84 Å; nearest metal Ga at 2.80 Å", "moved_from_there_Å": 0.26, "spin_in_s,_p_and_d": {"r²SCAN": "0.084 0.105 0.009", "LAK": "0.089 0.108 0.008", "HSE06": "0.087 0.108 0.011"}, "isotropic_coupling_MHz": {"r²SCAN": 1605, "LAK": 1708, "HSE06": 1652}, "principal_values_MHz": {"r²SCAN": [1535, 1536, 1742], "LAK": [1632, 1633, 1859], "HSE06": [1579, 1581, 1795]}}, {"nucleus": "¹⁷O of atom 168", "neighbours_(and_how_many_O_each_metal_has)": "Ga at 1.84 Å (3 O), Ga at 1.91 Å (4 O), In at 2.27 Å (6 O)", "from_the_defect_Å": 2.16, "in_the_perfect_film": "Ga at 1.82 Å (4 O), In at 2.13 Å (6 O), In at 2.28 Å (6 O)", "moved_from_there_Å": 0.76, "spin_in_s,_p_and_d": {"r²SCAN": "0.006 0.062 0.000", "LAK": "0.006 0.068 0.000", "HSE06": "0.006 0.060 0.000"}, "isotropic_coupling_MHz": {"r²SCAN": -54.5, "LAK": -57.0, "HSE06": -53.4}, "principal_values_MHz": {"r²SCAN": [-41.7, -42.2, -79.7], "LAK": [-44.1, -44.7, -82.2], "HSE06": [-40.5, -41.1, -78.5]}}, {"nucleus": "¹⁷O of atom 110", "neighbours_(and_how_many_O_each_metal_has)": "In at 2.04 Å (6 O), In at 2.09 Å (5 O), In at 2.13 Å (6 O)", "from_the_defect_Å": 3.0, "in_the_perfect_film": "In at 2.04 Å (6 O), In at 2.10 Å (6 O), In at 2.11 Å (6 O)", "moved_from_there_Å": 0.06, "spin_in_s,_p_and_d": {"r²SCAN": "0.003 0.047 0.000", "LAK": "0.004 0.049 0.000", "HSE06": "0.004 0.044 0.000"}, "isotropic_coupling_MHz": {"r²SCAN": -29.3, "LAK": -30.6, "HSE06": -30.9}, "principal_values_MHz": {"r²SCAN": [-20.0, -20.2, -47.7], "LAK": [-21.6, -21.9, -48.4], "HSE06": [-21.9, -22.0, -48.7]}}, {"nucleus": "¹¹⁵In of atom 19", "neighbours": "O at 2.09, 2.13, 2.14, 2.15 and 2.24 Å; nearest metal Ga at 2.98 Å", "from_the_defect_Å": 2.21, "in_the_perfect_film": "O at 2.10, 2.13, 2.17, 2.18, 2.19 and 2.25 Å; nearest metal In at 3.09 Å", "moved_from_there_Å": 0.05, "spin_in_s,_p_and_d": {"r²SCAN": "0.010 0.020 0.016", "LAK": "0.008 0.021 0.016", "HSE06": "0.013 0.022 0.016"}, "isotropic_coupling_MHz": {"r²SCAN": 276, "LAK": 218, "HSE06": 342}, "principal_values_MHz": {"r²SCAN": [242, 246, 340], "LAK": [181, 185, 288], "HSE06": [304, 308, 415]}}, {"nucleus": "¹¹⁵In of atom 46", "neighbours": "O at 2.10, 2.13, 2.14, 2.27, 2.28 and 2.29 Å; nearest metal In at 3.12 Å", "from_the_defect_Å": 4.3, "in_the_perfect_film": "O at 2.10, 2.12, 2.13, 2.13, 2.22 and 2.42 Å; nearest metal In at 3.12 Å", "moved_from_there_Å": 0.21, "spin_in_s,_p_and_d": {"r²SCAN": "0.004 0.003 0.001", "LAK": "0.003 0.003 0.001", "HSE06": "0.004 0.003 0.001"}, "isotropic_coupling_MHz": {"r²SCAN": 116, "LAK": 94, "HSE06": 99}, "principal_values_MHz": {"r²SCAN": [112, 112, 124], "LAK": [89, 90, 102], "HSE06": [95, 96, 108]}}, {"nucleus": "¹¹⁵In of atom 32", "neighbours": "O at 2.06, 2.11, 2.18, 2.26, 2.31 and 2.57 Å; nearest metal In at 3.08 Å", "from_the_defect_Å": 4.98, "in_the_perfect_film": "O at 2.04, 2.11, 2.19, 2.24, 2.38 and 2.54 Å; nearest metal In at 3.09 Å", "moved_from_there_Å": 0.06, "spin_in_s,_p_and_d": {"r²SCAN": "0.004 0.002 0.000", "LAK": "0.003 0.002 0.000", "HSE06": "0.004 0.002 0.000"}, "isotropic_coupling_MHz": {"r²SCAN": 112, "LAK": 93, "HSE06": 100}, "principal_values_MHz": {"r²SCAN": [109, 110, 116], "LAK": [91, 91, 98], "HSE06": [98, 98, 104]}}], "ESR_pattern's_standard_deviation_mT": {"whole": {"r²SCAN": 73.6, "LAK": 74.2, "HSE06": 77.3}, "without_the_nucleus_that_adds_most": {"r²SCAN": 35.9, "LAK": 29.0, "HSE06": 40.1}}, "run_times": ["r²SCAN single point with spin, and hyperfine couplings, in VASP (179 atoms): 1,737 s on 16 vCPUs (Intel Xeon).", "LAK single point with spin, and hyperfine couplings, in VASP (179 atoms): 5,075 s on 16 vCPUs (AMD EPYC).", "HSE06 single point with spin, and hyperfine couplings, in VASP (179 atoms): 3,655 s on 32 vCPUs (AMD EPYC)."]}